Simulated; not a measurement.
{"material": "amorphous Si₉₁B₉ oxide", "family": "silicate glasses and oxynitrides", "design": {"base": "Si", "second": "B", "second_percent": 9, "third": null, "third_percent": 0, "fourth": null, "fourth_percent": 0, "nitrogen": 0}, "nominal_atomic_percent": {"B": 3.05, "O": 66.16, "Si": 30.8}, "method": "One cell of this glass, which learned potentials quenched from the melt and DFT then relaxed. One cell's values scatter about the glass's. Springs kept the hot anions from pairing. So fast a quench leaves more disorder than a real glass has, and the composition may really crystallise or unmix. VASP then calculated the cells in r²SCAN+rVV10 at one k-point, without spin. A cell counts as relaxed if no force is over 0.15 eV/Å. A learned potential proposes how the ions follow a strain or a field, and directions in which it slides are pinned. That can leave one cell's modulus a fifth too high. The moduli are Voigt's averages, an upper bound. Neighbours are counted within 1.32 times the cation's usual distance to its three nearest anions, and their means are over the cations. The mean bond length averages each kind of bond's median. The formation energy is from the elements' crystals and molecules, whose runs had their own cutoff and k-meshes, with no correction. The electrons' responses are plain r²SCAN's. The spectrum is of independent electrons on a finer mesh, with the empty bands raised by HSE06's shift. Tauc's line is fitted where α is 30,000 to 200,000 per cm, and no gap is given where it ends well below the cells' lowest transitions. The index is at 633 nm, from ε∞ in a finite field, with that spectrum's dispersion.", "check_against_measurements": {"summary": "Against measurements on dense films and bulk glasses of oxides and oxynitrides, this method's mean error, and its root-mean-square error in a change, were: density 1% low and 5% (45 cases); Young's modulus 18% low and 21% (29 cases); index 1% high and 3% (34 cases); dielectric constant κ 3% low and 37% (76 cases); Tauc gap 13% low and 23% (31 cases, and 1 with no value). Over amorphous materials of all sorts, they were 1% high and 2% for 50 bond lengths, and 1% high and 13% for 53 coordination numbers. No formation energy or thermal conductivity was compared.", "properties": {"density": {"bar": "met", "least_change_taken_as_resolved": "12%"}, "Young's modulus": {"bar": "missed, with an error in a change of 21% (23% among films), against a bar of 11% and 64% for predicting no change", "least_change_taken_as_resolved": "26%"}, "refractive index": {"bar": "missed, with an error in a change of 4.1% among films, against a bar of 3.5% and 19% for predicting no change", "least_change_taken_as_resolved": "7%"}, "dielectric constant κ": {"bar": "missed, with an error in a change of 37% (45% among films), against a bar of 15% and 90% for predicting no change", "least_change_taken_as_resolved": "57%"}, "Tauc gap": {"bar": "missed, with an error in a change of 23%, against a bar of 9% and 39% for predicting no change", "least_change_taken_as_resolved": "26%"}, "mean bond length": {"bar": "missed, with an error in a change of 2.7% among films, against a bar of 2% and 22% for predicting no change", "least_change_taken_as_resolved": "4%"}, "mean coordination number": {"bar": "missed, with an error in a change of 13% (15% among films), against a bar of 10% and 69% for predicting no change", "least_change_taken_as_resolved": "17%"}}}, "atoms_in_the_cell": {"B": 2, "O": 65, "Si": 31}, "density_g_per_cm3": 2.117, "youngs_modulus_gpa": 62.015, "mean_coordination": 3.939, "mean_bond_length_angstrom": 1.607, "formation_energy_ev_per_atom": -2.978, "static_dielectric_constant": 3.592, "refractive_index": 1.444, "tauc_gap_ev": 8.495, "bulk_modulus_gpa": 42.53, "shear_modulus_gpa": 24.668, "electronic_dielectric_constant": 2.064, "hse06_gap_between_levels_at_gamma_ev": 7.495, "failures": [], "structure_from_the_learned_potential": {"cubic_cell_side_angstrom": 11.484, "positions_angstrom": {"B": [[6.208, 2.468, 3.758], [10.871, 2.021, 1.381]], "O": [[7.382, 9.984, 7.454], [6.787, 2.403, 10.142], [10.002, 0.953, 4.527], [5.819, 5.583, 3.116], [1.269, 8.965, 4.634], [10.049, 1.653, 10.06], [1.008, 1.712, 9.316], [6.581, 1.16, 3.662], [7.046, 0.828, 6.418], [5.544, 8.025, 3.694], [10.433, 7.651, 4.97], [10.216, 6.055, 9.854], [0.086, 3.886, 10.531], [0.399, 9.216, 10.259], [6.484, 0.974, 1.038], [8.027, 6.128, 11.229], [5.863, 10.181, 5.229], [6.35, 4.839, 9.484], [4.927, 6.283, 5.575], [9.695, 8.189, 11.331], [2.677, 10.901, 5.803], [0.209, 2.964, 4.979], [2.742, 6.283, 7.115], [7.36, 7.966, 9.043], [2.847, 10.392, 9.984], [6.0, 2.906, 7.651], [2.02, 8.353, 8.483], [9.438, 5.594, 6.468], [10.548, 9.998, 3.659], [11.44, 7.752, 2.639], [0.394, 1.802, 0.459], [6.124, 4.717, 0.601], [0.949, 10.795, 8.222], [3.669, 9.785, 3.729], [11.236, 1.195, 6.9], [8.437, 11.228, 2.633], [11.133, 5.156, 3.39], [10.345, 5.963, 1.016], [3.534, 8.451, 5.965], [5.804, 3.081, 2.628], [8.364, 3.823, 8.344], [8.455, 10.434, 5.146], [1.467, 5.883, 1.65], [5.575, 6.955, 10.598], [3.818, 4.57, 1.661], [2.36, 1.414, 7.292], [4.29, 11.141, 7.924], [4.547, 1.383, 5.968], [9.167, 8.069, 7.143], [9.43, 2.955, 6.187], [5.212, 9.351, 9.667], [3.346, 6.361, 3.484], [5.003, 7.376, 7.962], [9.446, 9.638, 9.164], [1.248, 5.848, 9.194], [10.224, 10.783, 11.411], [5.961, 10.358, 2.554], [11.134, 2.704, 2.508], [9.599, 1.567, 1.089], [1.956, 3.994, 3.375], [6.241, 3.034, 5.004], [7.95, 0.201, 10.682], [5.183, 0.332, 10.325], [10.92, 4.222, 8.056], [0.135, 7.009, 7.167]], "Si": [[11.438, 6.209, 2.172], [6.545, 0.987, 10.896], [7.156, 10.742, 6.046], [5.757, 7.9, 9.288], [4.37, 10.694, 9.48], [0.968, 0.908, 7.918], [6.53, 5.667, 10.86], [10.173, 7.048, 6.44], [11.367, 5.013, 9.403], [6.889, 3.444, 8.893], [5.398, 4.496, 2.0], [4.071, 7.101, 6.68], [5.281, 9.606, 3.809], [6.885, 0.194, 2.397], [0.029, 2.277, 10.431], [9.504, 4.168, 7.252], [11.299, 8.609, 4.0], [9.366, 11.051, 3.967], [2.737, 9.496, 5.025], [1.561, 9.705, 9.255], [3.504, 0.44, 6.734], [0.371, 3.697, 3.557], [9.555, 6.586, 11.236], [1.522, 6.887, 7.985], [9.412, 0.67, 11.192], [5.989, 2.049, 6.282], [4.899, 6.578, 3.98], [8.35, 8.931, 8.207], [2.641, 5.217, 2.546], [10.591, 1.972, 5.635], [10.303, 9.442, 10.527]]}}, "structure_relaxed_by_dft": {"cubic_cell_side_angstrom": 11.486, "positions_angstrom": {"B": [[6.229, 2.467, 3.757], [10.867, 2.027, 1.383]], "O": [[7.383, 9.981, 7.454], [6.796, 2.408, 10.145], [9.995, 0.955, 4.528], [5.821, 5.579, 3.12], [1.274, 8.957, 4.641], [10.049, 1.656, 10.059], [1.006, 1.697, 9.32], [6.611, 1.159, 3.662], [7.041, 0.827, 6.428], [5.546, 8.027, 3.697], [10.44, 7.657, 4.975], [10.225, 6.056, 9.846], [0.085, 3.882, 10.533], [0.396, 9.221, 10.257], [6.495, 0.969, 1.038], [8.034, 6.113, 11.222], [5.856, 10.188, 5.234], [6.334, 4.843, 9.488], [4.944, 6.285, 5.583], [9.688, 8.188, 11.323], [2.68, 10.899, 5.807], [0.189, 2.97, 4.984], [2.739, 6.282, 7.1], [7.364, 7.965, 9.043], [2.847, 10.395, 9.978], [6.002, 2.908, 7.654], [2.017, 8.35, 8.479], [9.44, 5.596, 6.471], [10.56, 10.003, 3.67], [11.442, 7.757, 2.637], [0.39, 1.795, 0.462], [6.121, 4.728, 0.604], [0.945, 10.79, 8.213], [3.671, 9.789, 3.729], [11.227, 1.195, 6.903], [8.455, 11.223, 2.624], [11.132, 5.168, 3.394], [10.357, 5.965, 1.006], [3.547, 8.455, 5.968], [5.825, 3.077, 2.622], [8.361, 3.84, 8.356], [8.45, 10.439, 5.142], [1.471, 5.882, 1.654], [5.581, 6.966, 10.609], [3.818, 4.557, 1.68], [2.352, 1.415, 7.287], [4.291, 11.156, 7.922], [4.546, 1.389, 5.963], [9.178, 8.072, 7.153], [9.415, 2.953, 6.198], [5.222, 9.365, 9.657], [3.35, 6.36, 3.498], [4.995, 7.376, 7.975], [9.445, 9.652, 9.167], [1.257, 5.839, 9.193], [10.221, 10.787, 11.415], [5.975, 10.361, 2.562], [11.131, 2.723, 2.502], [9.591, 1.574, 1.083], [1.948, 4.0, 3.389], [6.254, 3.034, 5.005], [7.947, 0.2, 10.676], [5.18, 0.341, 10.325], [10.921, 4.213, 8.057], [0.133, 7.001, 7.172]], "Si": [[11.442, 6.213, 2.17], [6.544, 0.992, 10.897], [7.154, 10.743, 6.049], [5.759, 7.907, 9.294], [4.371, 10.704, 9.478], [0.962, 0.904, 7.914], [6.528, 5.67, 10.863], [10.175, 7.05, 6.441], [11.375, 5.007, 9.402], [6.885, 3.452, 8.897], [5.403, 4.489, 2.004], [4.076, 7.1, 6.684], [5.284, 9.61, 3.811], [6.902, 0.191, 2.396], [0.033, 2.273, 10.435], [9.5, 4.171, 7.259], [11.307, 8.611, 4.002], [9.37, 11.05, 3.967], [2.741, 9.494, 5.027], [1.56, 9.703, 9.25], [3.502, 0.446, 6.73], [0.361, 3.703, 3.563], [9.559, 6.582, 11.23], [1.524, 6.882, 7.982], [9.407, 0.672, 11.19], [5.989, 2.052, 6.284], [4.907, 6.577, 3.986], [8.353, 8.934, 8.21], [2.643, 5.217, 2.558], [10.577, 1.973, 5.641], [10.302, 9.445, 10.53]]}}, "run_times": ["melt and quench on the learned potential PET-MAD-S 1.6 (with VASP's single points, to correct its pressure), 6 runs (98 to 103 atoms): 5,061 to 5,842 s each on 4 vCPUs (AMD EPYC).", "r²SCAN+rVV10 relaxation in VASP, 6 runs (98 to 103 atoms): 313 to 524 s each on 16 vCPUs (AMD EPYC).", "r²SCAN response to a field in VASP, 4 runs (98 to 103 atoms): 1,167 to 2,490 s each on 16 vCPUs (AMD EPYC).", "r²SCAN response to a field in VASP (again, by damped steps, as the Born charges had missed their sum rule), 3 runs (98 to 103 atoms): 1,709 to 2,209 s each on 16 vCPUs (AMD EPYC).", "r²SCAN+rVV10 force constants in VASP, 4 runs (98 to 103 atoms): 345 to 675 s each on 16 vCPUs (AMD EPYC, Intel Xeon).", "r²SCAN+rVV10 elastic constants in VASP, 6 runs (98 to 103 atoms): 654 to 1,177 s each on 16 vCPUs (AMD EPYC).", "HSE06 levels in VASP, 4 runs (98 to 103 atoms): 109 to 163 s each on 16 vCPUs (AMD EPYC, Intel Xeon).", "r²SCAN optical spectrum in VASP, 4 runs (98 to 103 atoms): 344 to 660 s each on 16 vCPUs (AMD EPYC, Intel Xeon)."]}